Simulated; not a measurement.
{"formula": "FrK4F5", "space_group": "C2/m", "property": "band gap", "method": {"name": "HSE06, without phonons or spin–orbit coupling, but for the values that name the coupling", "program": "dft"}, "notes": ["HSE06's band edges were sought on its k-mesh, at points where the ground state's bands lie at or near their edges, and where its own levels pointed to a narrower gap. So a place that symmetry doesn't fix is usually taken from those bands, and is only rough.", "The change that spin–orbit coupling makes to the gap is from HSE06 made self-consistent with it.", "Coordinates of k are in the reciprocal axes of the conventional cell.", "The remaining notes are on the crystal's structure and ground state.", "Nearly all the compounds of Fr from which the hull is built are copies of like elements' compounds, so a missing competing phase is likelier than usual."], "values": {"band_gap_eV": 7.41, "gap_type": "indirect", "valence_top_at": "near k = (0, 0.55, 0.03)", "conduction_bottom_at": "Γ", "least_direct_gap_eV": 7.46, "least_direct_gap_at": "Γ", "band_gap_with_spin_orbit_eV": 7.14, "least_direct_gap_with_spin_orbit_eV": 7.24}, "structure": {"cell": {"a": 12.834, "b": 3.895, "c": 9.562, "beta": 119.22}, "sites": [["Fr", "2a", 0, 0, 0], ["K", "4i", 0.2, 0, 0.7882], ["K", "4i", 0.4021, 0, 0.5948], ["F", "2c", 0, 0, 0.5], ["F", "4i", 0.2077, 0, 0.3209], ["F", "4i", 0.3863, 0, 0.1191]], "relaxed_in": "r²SCAN", "starting_structure": "a guess, made by putting other elements into another crystal's structure, with its cell estimated from like compounds, by learned potentials and a fit to DFT's volumes"}, "ground_state": {"method": "r²SCAN", "program": "dft", "energy_above_hull_meV_per_atom": 29, "band_gap_eV": 6.23, "band_gap_with_spin_orbit_eV": 6.04, "magnetic_order": "none"}, "notes_on_the_results": {"on_the_method": {"known_error": "In our tests on 19 halides to which it gave over 6 eV, HSE06 was 2 eV narrower than the measured gap on average."}}, "run_times": {"this_property": ["HSE06 single point with band energies, 2 runs (10 atoms): 15 s (24 k-points, bands at 2 k-points) and 28 s (30 k-points, bands at 5 k-points) on 16 vCPUs (Intel Xeon).", "HSE06+SOC single point with band energies (10 atoms, 24 k-points, bands at 2 k-points): 6.7 min on 32 vCPUs (Intel Xeon).", "Together these used 3.7 vCPU-hours."]}}